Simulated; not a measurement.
{"formula": "Ba3Zn2In2Sn4", "space_group": "P-3m1", "property": "Mössbauer parameters", "of": {"nucleus": "119Sn"}, "method": {"name": "r²SCAN", "program": "dft", "known_error": "In our tests its isomer shifts missed 27 measured ones by 0.12 mm/s on average, and its splittings were typically a quarter off, and too large for tin(II)."}, "notes": ["The parameters are for atoms at rest. Velocities are for the γ ray of 23.87 keV. The splitting has the sign of eQVzz, for the excited level's tabulated quadrupole moment Q of −132 mb (Stone, IAEA, INDC(NDS)-0833, 2021). A site's number counts its element's sites in the structure's order.", "The isomer shift is against CaSnO₃ or SnO₂, from the density at the nucleus by a straight line that is fitted to the measured shifts of 27 sites. How well it ranks similar crystals hasn't been tested.", "Spin–orbit coupling is left out, which can move the gradients at and beside In and Sn. In our tests it moved some heavy elements' by next to nothing, and Bi's in Bi₂Se₃ by over half."], "structure": {"cell": {"a": 4.772, "c": 18.139}, "sites": [["Ba", "1a", 0, 0, 0], ["Ba", "2c", 0, 0, 0.2708], ["Zn", "2d", "1/3", "2/3", 0.1368], ["In", "2d", "1/3", "2/3", 0.561], ["Sn", "2d", "1/3", "2/3", 0.3916], ["Sn", "2d", "1/3", "2/3", 0.8649]], "relaxed_in": "r²SCAN", "starting_structure": "a calculated one from the Alexandria database"}, "values": {"sites": {"Sn1": {"isomer_shift_mm_per_s": 2.06, "quadrupole_splitting_mm_per_s": 0.18, "Vzz_1e21_V_per_m2": -2.21, "asymmetry": 0, "Vzz_axis": "along c (towards a neighbouring In)"}, "Sn2": {"isomer_shift_mm_per_s": 1.84, "quadrupole_splitting_mm_per_s": 0.86, "Vzz_1e21_V_per_m2": -10.3, "asymmetry": 0, "Vzz_axis": "along c"}}, "mean_isomer_shift_mm_per_s": 1.95}, "ground_state": {"method": "r²SCAN", "program": "dft", "energy_above_hull_meV_per_atom": 53, "magnetic_order": "none"}, "notes_on_the_results": {"notes": ["By Löwdin's projections, Sn1's valence shell holds 1.32 s and 2.94 p electrons, of which the p orbital along the axis of Vzz holds 1.03 electrons, and the two across it 0.95 each on average; Sn2's valence shell holds 1.50 s and 3.61 p electrons, of which the p orbital along the axis of Vzz holds 1.28 electrons, and the two across it 1.17 each on average. These counts move charge from anions to cations, so they compare only between sites with like neighbours, and to about 0.03 electron. In our tests an imbalance of under 0.2 electron followed the gradient poorly. In a few test crystals an s electron was worth about +3.6 mm/s of shift, and a p electron −0.4."]}, "run_times": {"this_property": ["r²SCAN single point with electric field gradients (11 atoms, 676 k-points): 15 s on 16 vCPUs (AMD EPYC).", "r²SCAN single point with electric field gradients (11 atoms, 324 k-points): 27 s on 4 vCPUs (AMD EPYC).", "r²SCAN single point (11 atoms, 324 k-points): 38 s on 4 vCPUs (AMD EPYC).", "Together these used 8.3 vCPU-minutes."]}}